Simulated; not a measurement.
{"formula": "YScPdPt", "space_group": "Amm2", "property": "optical response and colour of a metal", "method": {"name": "r²SCAN", "program": "dft", "known_error": "In our tests on 21 metals, its reflectance near 633 nm missed the measured one by 4 percentage points in the median, but by 19 to 28 in copper, TiN and AuAl₂, and in an earlier test by 38 in VN."}, "notes": ["The spectrum is that of independent particles, without local fields or spin–orbit coupling. The free electrons' damping isn't calculated, but taken as 0.1 eV. The transitions between bands are smeared by 0.1 eV, and their lifetimes, which would smooth peaks and dips, are left out.", "A reflectance is a flat surface's at normal incidence, and the colour is that of its mirror reflection in daylight. They and ε are means over polarisations. The film is free-standing and has that mean ε, and the sunlight is AM1.5G. The sphere is far smaller than the wavelength, and a value for a range is a mean over photon energy.", "The lowest plasmon is taken as the first energy at which ε₁ rises through zero with an ε₂ under 2, or under 5 if that zero is sharp. The strongest peak of energy loss can lie far higher. Over 8 eV ε₁ often grazes zero, so the plasmon can be many eV wide, and another zero could have counted. Its energy hasn't been tested against measurement."], "values": {"unscreened_plasma_energy_of_free_electrons_eV": 4.29, "least_unscreened_plasma_energy_over_polarisations_eV": 3.24, "polarisation_of_plasmon_and_onset": "along a", "lowest_plasmon_eV": 11.71, "interband_onset_eV": null, "reflectance_percent": {"450 nm": 45, "550 nm": 48, "633 nm": 52, "650 nm": 52}, "permittivity_at_633_nm": {"ε1": -0.95, "ε2": 16}, "interband_ε2": {"0.5 eV": 54, "0.75 eV": 46, "1 eV": 24, "1.25 eV": 19, "1.5 eV": 17, "2 eV": 16, "3 eV": 11, "5 eV": 8.2}, "plasmonic_quality_−ε1/ε2_at_633_nm": 0.06, "colour_CIELAB": {"L*": 75, "a*": 1, "b*": 4, "C*": 4}, "sunlight_absorbed_by_an_opaque_piece_percent": 44, "daylight_through_a_10_nm_film_percent": 30, "width_of_hyperbolic_range_eV": 0.0, "absorption_of_a_small_sphere_in_water_um2_per_um3": {"400 to 700 nm": 19, "700 to 1350 nm": 7.1}, "mean_interband_ε2_from_800_to_2500_nm": 31}, "structure": {"cell": {"a": 4.512, "b": 3.592, "c": 10.084}, "sites": [["Y", "2a", 0, 0, 0], ["Sc", "2b", 0.5, 0, 0.2751], ["Pd", "2a", 0, 0, 0.7286], ["Pt", "2b", 0.5, 0, 0.5558]], "relaxed_in": "r²SCAN", "starting_structure": "a calculated one from the Alexandria database"}, "ground_state": {"method": "r²SCAN", "program": "dft", "energy_above_hull_meV_per_atom": 47, "magnetic_order": "none"}, "notes_on_the_results": {"notes": ["The free electrons' plasma energy is 4.29 eV (4.9 along a, 4.6 along b and 3.2 along c). The plasmon is given for light polarised along a, where the crystal conducts best. That polarisation's ε₁ first rises through zero at 2.05 eV, but with an ε₂ of 11 that is too damped to count as a plasmon. The lowest zero that is sharp, or has little loss, is the plasmon at 11.71 eV.", "Up to 8 eV, the mean ε₂ of the transitions between bands has local peaks of 54 at 0.6 eV and 11 at 4.2 eV. For light polarised along a, the ε₂ of the transitions between bands is already over 1 at 0.3 eV, the lowest energy that is looked at, so no onset is given. A clear window, in which it stays under 1 just above the plasmon, is looked for only where the plasmon lies under 5 eV.", "At 633 nm, by axis, ε is −0.56 + 12i along a, −5.2 + 18i along b and 2.9 + 20i along c. Depending on the polarisation, it reflects 46% along a, 58% along b and 51% along c, a contrast of 12 points.", "The absorption of a small sphere of it in water has no strong, clear peak between 0.5 and 5 eV, but rises to 62 μm² per μm³ by 5 eV. The sphere's plasmon needs ε₁ near −3.5 and a small ε₂.", "From 0.44 eV to 3.34 eV, ε₁ is negative for one polarisation and positive for another, and that is the widest of several such stretches. But to count as hyperbolic it has to be larger in size than ε₂ in both, and no such range is 0.05 eV wide. Within that stretch it comes nearest at 0.59 eV, where ε is −47 + 72i along a, −39 + 71i along b and 13 + 44i along c."]}, "run_times": {"this_property": ["r²SCAN single point with independent-particle optics (4 atoms, 756 k-points, 378-point k-mesh for the optics, 76 bands, k·p interpolation between the k-points): 55 s on 4 vCPUs (AMD EPYC)."]}}